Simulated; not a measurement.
{"film": "amorphous In₂O₃", "defect": "one added H", "method": "Plane-wave PAW DFT in VASP 6.6.1, with the potentials In_d, Ga_d_GW, Zn, O and H, at 450 eV, in a periodic amorphous cell of about 72 metal atoms, made self-consistent at the one k-point (¼, ¼, ¼). Each run begins with a rough one in PBEsol, which in a charged cell gives a BRMIX warning, as it starts from neutral atoms. Every run is a single point at a structure that r²SCAN relaxed in our DFT code, in a cell that a learned potential had quenched. A defect's structure is a minimum from a search about one site. It needn't be the lowest there, nor its charge the stable one. The cell has one defect for about 100 O, and a uniform background cancels any charge. Its O are matched to the perfect film's by the least movement, which also names any vacant site, and a distance from the defect is from the nearest of that site and its H. r²SCAN and LAK are meta-GGAs, and HSE06 is a screened hybrid. A quadrupole coupling, as NMR sees it, is C_Q = eQV_zz/h, where V_zz is the largest principal value in size of the electric field gradient at the nucleus, with the atoms at rest and no spin. η is that tensor's asymmetry, from 0 to 1, and near 1 the sign of C_Q means little. Q is 2.85783 for ²H, −25.58 for ¹⁷O, 772 for ¹¹⁵In, 107 for ⁷¹Ga and 122 for ⁶⁷Zn, in mb (Pyykkö, Mol. Phys. 116, 1328, 2018), the last good to 8%. The cores are frozen, so their polarisation is left out. The atoms described are any H, any hydroxyl's O, the nearest metal to any H on metal and, where electrons are trapped, the nearby metal or pair of metals whose spheres gain most s electrons in r²SCAN. Beside an H, those must also match the metals that hold the electrons in our DFT code. If that leaves no O or no metal, the most changed one is added, which is that within 4 Å whose 1s level the defect moves most, up or down. In, Ga and Zn count as bonded to O within 2.65, 2.35 and 2.5 Å, and to H within 2.45, 2.2 and 2.25, and H to O within 1.3.", "film's_making": "The film is modelled by 7 cubic, periodic and stoichiometric cells of 180 atoms, with no surface and no hydrogen of their own. A learned potential cooled each from a melt, at 30 K/ps from 1,900 to 700 K, at no pressure. Most compositions were cooled more slowly, but those like this one then tend to crystallise. 5 more of this film's cells were dropped for beginning to crystallise. r²SCAN relaxed the cells to zero pressure, though a cube keeps a shear stress of about 1 GPa, and aged them: it put a vacancy (neutral, and +2) or a proton at each O, or a hydride beside each metal atom, relaxed, undid that and relaxed again, and kept any form that was over 0.04 eV lower with no O–O or metal–metal bond. A wider search can still find lower ones. A sputtered or ALD film isn't made so, and its structure may differ.", "known_errors": "Against PySCF's r²SCAN with all electrons in 11 small molecules, the gradients at In, Ga and Zn were on average 10 to 12% too small with the usual potentials, and 2 to 4% with semicore ones, which free the next s and p shells. With either they were about 4% too small at O, and 3% too large at H. In four cells of amorphous InGaZnO₄, semicore potentials raised In's by 10%, Ga's by 9% and Zn's by 4%. No value here is corrected for that. In five defects' cells with the usual potentials, a cutoff of 600 eV or four k-points moved an element's in r²SCAN by under 1% on average. No larger cell was tried, and no second code has repeated a film.", "lab_check": "Against seven measured couplings of Zn, Ga and O in crystalline oxides and hydroxides, r²SCAN's median miss was 20%, which misses our bar of 15%, LAK's 20% and HSE06's 18%. r²SCAN's were 20 to 26% too small at three Ga, 43% at the one Zn, and up to 17% too large at three O. With semicore potentials, which we tried afterwards, its median miss was 18%. We found none at In or H, or in a film.", "series": "Quadrupole couplings: added H atoms in amorphous In₂O₃", "cell": {"name": "cell 5, site 174", "atoms_with_no_defect": "In72 O108", "side_Å": 13.43, "film's_density_g/cm³": 6.77}, "charge": "−1", "hydrogen_is": "a hydroxyl", "atoms_within_4_Å_of_the_defect_or_described_below,_by_their_numbers_in_this_cell,_xyz_in_Å": "H 180: 0.00 0.00 0.00; O 74: 0.54 0.75 -0.32; O 179: -1.09 -1.58 -0.57; In 60: 1.87 0.07 -1.86; O 109: -2.32 1.36 -0.03; In 54: 0.49 2.54 0.90; O 111: 1.78 -1.87 -1.07; O 117: 0.19 1.25 2.53; O 156: 0.32 -1.53 2.48; In 71: -2.87 -0.64 -0.10; In 20: -0.84 -2.86 1.10; In 40: 0.00 -2.38 -2.12; In 39: 1.95 -0.21 2.61; O 178: -2.34 -1.44 1.79; In 22: -1.67 2.46 -1.72; O 174: 1.52 2.08 -2.33; In 18: -1.23 -0.31 3.25; O 108: 0.80 -0.93 -3.53; O 121: -0.55 3.74 -0.47; In 24: 3.65 1.29 0.92; O 92: -1.45 1.28 -3.49", "about_this_form": ["Its H is bonded as at charge +1, and metals nearby trap the two further electrons. Except in Ga-rich films with no In, such forms nearly always lie over their site's form at +1 in HSE06, even with the Fermi level at the conduction edge.", "The film doesn't go back once this defect is undone, so its changes include a lasting rearrangement."], "nuclei": [{"nucleus": "²H of atom 180", "is": "a hydroxyl's H", "neighbours_(and_how_many_O_each_metal_has)": "nearest O at 0.974 and 2.00 Å; its O has In at 2.15 Å (5 O), In at 2.17 Å (5 O)", "C_Q_MHz": {"r²SCAN": 0.272, "LAK": 0.272, "HSE06": 0.273}, "η": {"r²SCAN": 0.07, "LAK": 0.07, "HSE06": 0.07}}, {"nucleus": "¹⁷O of atom 74", "is": "a hydroxyl's O", "neighbours_(and_how_many_O_each_metal_has)": "In at 2.15 Å (5 O), In at 2.17 Å (5 O); H at 0.974 Å", "from_the_defect_Å": 0.97, "in_the_perfect_film": "In at 2.13 Å (6 O), In at 2.22 Å (5 O), In at 2.34 Å (5 O), In at 2.35 Å (6 O)", "moved_from_there_Å": 1.89, "in_the_perfect_film_in_r²SCAN": {"C_Q_MHz": -1.39, "η": 0.71}, "C_Q_MHz": {"r²SCAN": 6.32, "LAK": 6.16, "HSE06": 6.53}, "η": {"r²SCAN": 0.81, "LAK": 0.93, "HSE06": 0.76}}, {"nucleus": "¹¹⁵In of atom 24", "is": "a metal with a share of the trapped electrons", "neighbours": "O at 2.06, 2.15, 2.28 and 2.52 Å; nearest metal In at 2.83 Å", "from_the_defect_Å": 3.98, "in_the_perfect_film": "O at 2.09, 2.13, 2.15, 2.20, 2.28 and 2.43 Å; nearest metal In at 3.07 Å", "moved_from_there_Å": 0.62, "s_electrons_gained_in_r²SCAN": 0.14, "in_the_perfect_film_in_r²SCAN": {"C_Q_MHz": -208, "η": 0.42}, "C_Q_MHz": {"r²SCAN": 306, "LAK": 310, "HSE06": 326}, "η": {"r²SCAN": 0.67, "LAK": 0.68, "HSE06": 0.67}}, {"nucleus": "¹¹⁵In of atom 39", "is": "a metal with a share of the trapped electrons", "neighbours": "O at 2.10, 2.20, 2.27 and 2.29 Å; nearest metal In at 2.83 Å", "from_the_defect_Å": 3.26, "in_the_perfect_film": "O at 2.11, 2.20, 2.20, 2.23, 2.25 and 2.35 Å; nearest metal In at 3.20 Å", "moved_from_there_Å": 0.14, "s_electrons_gained_in_r²SCAN": 0.12, "in_the_perfect_film_in_r²SCAN": {"C_Q_MHz": 202, "η": 0.76}, "C_Q_MHz": {"r²SCAN": -225, "LAK": -238, "HSE06": -242}, "η": {"r²SCAN": 0.3, "LAK": 0.28, "HSE06": 0.3}}], "other_atoms_within_4_Å": {"columns": "the atom (and its neighbours), its distance from the defect in Å, C_Q in MHz in the perfect film in r²SCAN, the same here in r²SCAN, LAK and HSE06, and η here in r²SCAN", "rows": ["O 179 (In3) 2.00 4.57 3.96 3.59 4.23 0.45", "In 60 (5 O) 2.64 274 364 360 381 0.20", "O 109 (In3) 2.69 3.31 3.85 3.55 4.08 0.80", "In 54 (5 O) 2.74 -259 -133 -133 -139 0.37", "O 111 (In3) 2.80 5.81 5.86 5.43 6.16 0.51", "O 117 (In4) 2.83 2.98 3.24 2.95 3.45 0.28", "O 156 (In4) 2.94 2.79 2.57 2.34 2.82 0.42", "In 71 (5 O) 2.94 178 172 171 182 0.48", "In 20 (6 O) 3.17 -140 -135 -132 -143 0.53", "In 40 (5 O) 3.18 149 109 107 116 0.73", "O 178 (In4) 3.28 2.22 2.12 2.07 2.19 0.03", "In 22 (5 O) 3.44 245 115 112 121 0.81", "O 174 (In3) 3.47 4.01 4.08 3.82 4.27 0.54", "In 18 (6 O) 3.49 190 244 241 258 0.74", "O 108 (In4, was In3) 3.74 2.96 4.07 3.73 4.35 0.28", "O 121 (In4, was In3) 3.81 4.37 1.32 1.23 1.40 0.22", "O 92 (In4) 3.99 2.45 3.25 3.04 3.44 0.56"]}, "run_times": ["r²SCAN ground state, with core levels and field gradients, in VASP, 2 runs (180 to 181 atoms): 396 to 911 s each on 16 vCPUs (AMD EPYC).", "LAK ground state, with core levels and field gradients, in VASP (181 atoms): 743 s on 16 vCPUs (AMD EPYC).", "HSE06 ground state, with core levels and field gradients, in VASP (181 atoms): 2,486 s on 16 vCPUs (Intel Xeon)."]}